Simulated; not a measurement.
{"formula": "BaCaGa4O8", "space_group": "P-31m", "property": "effective masses", "method": {"name": "r²SCAN without spin–orbit coupling or phonons, as the bare bands' conductivity masses, averaged over each edge's carriers at 300 K", "program": "The DFT code and BoltzTraP2 26.3.1", "known_error": "We have no test on bands as narrow as its holes', whose masses depend strongly on the functional, and whose real carriers often hop as small polarons, while in our tests the electrons' masses of 12 semiconductors were 8% off HSE06's."}, "notes": ["A carrier's mass is the harmonic mean over directions.", "The distance to the next band is the least at one k-point, among the states within 0.1 eV of the edge.", "Coordinates of k are in the reciprocal axes of the conventional cell.", "The remaining notes are on the crystal's structure and ground state.", "The gap in r²SCAN is typically 20 to 30% too narrow, by our tests."], "structure": {"cell": {"a": 5.346, "c": 7.74}, "sites": [["Ba", "1a", 0, 0, 0], ["Ca", "1b", 0, 0, 0.5], ["Ga", "4h", "1/3", "2/3", 0.2363], ["O", "2c", "1/3", "2/3", 0], ["O", "6k", 0.3378, 0, 0.3039]], "relaxed_in": "r²SCAN", "starting_structure": "a calculated one from the Open Quantum Materials Database"}, "values": {"electron_mass_mₑ": 0.37, "electron_masses_by_direction_mₑ": {"in the ab plane": 0.35, "along c": 0.4}, "electron_density_of_states_mass_mₑ": 0.36, "effective_density_of_conduction_states_at_300_K_per_cm3": 5.4e+18, "conduction_bottom_at": "Γ", "distance_to_the_next_conduction_band_eV": 2.29, "hole_mass_mₑ": 5.5, "hole_masses_by_direction_mₑ": {"in the ab plane": 3.9, "along c": 33}, "hole_density_of_states_mass_mₑ": 12, "effective_density_of_valence_states_at_300_K_per_cm3": 1.1e+21, "valence_top_at": "near k = (0.33, 0.33, 0.49)", "distance_to_the_next_valence_band_eV": 0.0}, "ground_state": {"method": "r²SCAN", "program": "dft", "energy_above_hull_meV_per_atom": 0, "magnetic_order": "none"}, "run_times": {"this_property": ["r²SCAN single point with band energies, 3 runs (14 atoms, 48 k-points): from 6 s (bands at 1 k-point) to 16 s (bands at 40 k-points) on 4 vCPUs (AMD EPYC), summing to 32 s.", "r²SCAN single point with band energies, 4 runs (14 atoms, 48 k-points): from 10 s (bands at 88 k-points) to 22 s (bands at 320 k-points) on 16 vCPUs (AMD EPYC), summing to 60 s.", "BoltzTraP2, band interpolation and Boltzmann transport (14 atoms, 4 bands, 358 irreducible k-points): 15 s on 4 vCPUs (AMD EPYC).", "Together these used 19 vCPU-minutes."]}}